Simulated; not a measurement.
{"formula": "Mg3ZnO4", "space_group": "Cmmm", "property": "point defect", "of": {"defect": "interstitial H"}, "method": {"name": "DD-RSH-CAM supercell at one k-point, with the atoms held where r²SCAN left them after a search in PBEsol, and corrected for its size", "program": "VASP 6.6.1, with our DFT code for the band gap and the permittivities, and pydefect 0.10.1 for the correction", "known_error": "Hydrogen's levels were 0.13 eV from measured ones on average in eight semiconductors, though in wide gaps it came out deep where a shallow state is also seen."}, "notes": ["Charges from +1 to −1 were calculated, in a supercell of 96 atoms whose images lie 10.3 Å apart. There, at one mean-value k-point, away from Γ, VASP relaxed twelve defect structures with PBEsol, and then, with r²SCAN, the best at each charge that the defect held. A relaxation stops, often at its first step in the second functional, once it is predicted to gain under 4 meV more in the first or 8 meV in the second, and that gain is counted. One that runs out of steps may have up to 50 meV left. The size correction (after Kumagai and Oba) uses a static permittivity of 12.0 to 12.8 by axis.", "Only its likeliest places were calculated, so a lower one may have been missed. Only the nearest neighbours are listed, so longer bonds may be left out.", "In our tests on nine oxides of Zn, Cd or main-group metals, DD-RSH-CAM's gap was always wider than the measured one, by 0.7 eV on average. So this gap may be too wide, and levels may lie nearer one edge or both than is given.", "The remaining notes are on the crystal's structure and ground state.", "The gap in r²SCAN is typically 20 to 30% too narrow, by our tests."], "caution": "Some of these results are doubtful; see the notes after them.", "values": {"host_band_gap_eV": 7.15, "stable_charges": [1, -1], "transition_levels": [{"charges": "+1/-1", "above_valence_band_eV": 5.79, "below_conduction_band_eV": 1.36}]}, "structure": {"cell": {"a": 5.965, "b": 8.44, "c": 2.987}, "sites": [["Mg", "2a", 0, 0, 0], ["Mg", "4f", 0.25, 0.25, 0.5], ["Zn", "2b", 0.5, 0, 0], ["O", "4h", 0.2452, 0, 0.5], ["O", "4i", 0, 0.2473, 0]], "relaxed_in": "r²SCAN", "starting_structure": "a calculated one from the Alexandria database"}, "ground_state": {"method": "r²SCAN", "program": "our DFT code", "energy_above_hull_meV_per_atom": 24, "magnetic_order": "none"}, "notes_on_the_results": {"notes": ["VASP then ran DD-RSH-CAM on three of the defect's structures and on the perfect cell, with the atoms held. Those are the states that were stable in r²SCAN or might become so, and the hybrid hasn't tested any other charge. The valence-band top is the perfect cell's highest level, moved by r²SCAN's step from its k-point to the true top, and the gap of 7.1 eV is DD-RSH-CAM's by our DFT code. DD-RSH-CAM's share of exact exchange falls from 100% at short range to 30% at long range, which is the inverse of the crystal's electronic permittivity, and is half way between at 0.3 Å.", "As the Fermi level rises through the gap, the defect's charge goes from +1 to −1. (+1/−1) lies 5.79 eV above the valence-band top and 1.36 eV below the conduction-band bottom. It takes more than one electron at once (negative U), and there the charge 0 lies 0.66 eV higher.", "Counting from the valence-band top, the study from r²SCAN's energies, in HSE06's gap of 5.3 eV, has (+1/−1) at 4.44 eV. That puts (+1/−1) 0.84 eV below HSE06's conduction-band bottom.", "At a charge of +1, it has 1 O at 0.97 Å. At a charge of −1, it has 2 Zn at 1.67 Å and 2 Mg at 1.89 Å.", "Not every starting structure settled in the search for a distortion that traps an electron at a charge of +1, so a lower state at a charge of 0 may have been missed.", "Another form of this crystal is 1 meV per atom lower, so this one may be unstable to a distortion that this supercell can't hold."]}, "run_times": {"this_property": ["Our DFT code, r²SCAN DFPT permittivity and Born charges with their ground state (8 atoms, 120 k-points, further k-points of its own for the field's response): 13 s on 4 vCPUs (AMD EPYC).", "Our DFT code, RPA@r²SCAN dielectric matrix at one q-point with its ground state (8 atoms, 9 k-points, 675 empty bands, 150 eV screening cutoff): 15 s on 4 vCPUs (Intel Xeon).", "Our DFT code, DD-RSH-CAM single point (8 atoms, 105 k-points): 16 s on 16 vCPUs (Intel Xeon).", "Our DFT code, DD-RSH-CAM's screened stand-in single point with band energies (8 atoms, 105 k-points, bands at 4 k-points): 27 s on 16 vCPUs (Intel Xeon).", "Our DFT code, r²SCAN single point (8 atoms, 120 k-points): 3 s on 4 vCPUs (AMD EPYC).", "Our DFT code, HSE06 single point with band energies (8 atoms, 105 k-points, bands at 4 k-points): 17 s on 16 vCPUs (Intel Xeon).", "Our DFT code, r²SCAN single point with band energies (8 atoms, 250 k-points, bands at 4 k-points): 4 s on 4 vCPUs (AMD EPYC).", "Our DFT code, r²SCAN DFPT Γ-point phonons, permittivity and Born charges with their ground state (8 atoms, 120 k-points, further k-points of its own for the field's response): 10 s on 16 vCPUs (AMD EPYC).", "pydefect, finite-size charge corrections, 20 runs: 2 to 4 s each on 4 vCPUs (AMD EPYC), summing to 52 s.", "Its runs, timed or not, include those on the perfect crystal, and the semilocal search for the defect's structures."]}}